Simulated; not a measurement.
{"formula": "AgMgVO4", "space_group": "Pnma", "property": "surface energy and band edges", "of": {"face": "(1 0 0)", "termination": "half a plane of Mg, with 3 O at 1.08 Å beneath it as cut"}, "method": {"name": "r²SCAN on a slab, with HSE06 for the band edges that are marked so", "program": "dft", "known_error": "In our tests on ten faces, ionisation energies were on average 0.4 eV off in HSE06 and 0.8 in r²SCAN, and up to 1.1 and 1.7 too low (MgO), and seven faces' affinities 0.3 and 0.4 eV off on average, and up to 0.9 and 1.2; the surface energy is untested."}, "notes": ["The cut leaves half of one plane on each side, and a face that ends in a whole plane can have very different values.", "The cut breaks 16.8 Mg–O (2.03 to 2.30 Å) bonds per nm², besides 16.8 Ag–O (2.94 to 2.98 Å) contacts, for the two new faces together.", "The slab is bare and stoichiometric. A learned potential (PET-OMat) chose its cut and starting positions, from which r²SCAN relaxed it, with its middle held. A reconstruction may have been missed.", "The remaining notes are on the crystal's structure and ground state.", "r²SCAN puts Cu's and Ag's filled d levels too high, so such a compound's gap is typically 0.8 to 1.5 eV too narrow, and can close."], "caution": "Some of these results are doubtful; see the notes after them.", "structure": {"cell": {"a": 9.408, "b": 6.705, "c": 5.315}, "sites": [["Ag", "4c", 0.1507, 0.25, 0.4973], ["Mg", "4a", 0, 0, 0], ["V", "4c", 0.3218, 0.25, 0.023], ["O", "4c", 0.1348, 0.25, 0.0584], ["O", "4c", 0.3841, 0.25, 0.7141], ["O", "8d", 0.1144, 0.5516, 0.6833]], "relaxed_in": "r²SCAN", "starting_structure": "a calculated one from the Materials Project", "slab": {"atoms": 168, "thickness_A": 28.2, "surface_cell": {"a": 6.7, "b": 10.63, "gamma": 90.0}}}, "values": {"surface_energy_J_per_m2": 0.9, "ionisation_energy_eV": 5.58, "electron_affinity_eV": 2.94, "ionisation_energy_hse06_eV": 6.35, "electron_affinity_hse06_eV": 2.54, "gap_at_face_eV": 2.64, "tensile_surface_stress_averaged_over_directions_N_per_m": -0.6, "outer_atoms_move_out_from_slab_middle_A": {"Mg": -0.97}}, "ground_state": {"method": "r²SCAN", "program": "dft", "energy_above_hull_meV_per_atom": 11, "magnetic_order": "none"}, "notes_on_the_results": {"notes": ["Relaxing moves Mg atoms by up to 1.1 Å, so the values are of a face that has rearranged, and may no longer end as it was cut.", "Another cut of this face gives 1.05 J/m²."]}, "run_times": {"this_property": ["The learned potential PET-OMat, first guess at the structure, which DFT may not use (28 atoms): 11 s on 4 vCPUs (AMD EPYC).", "The learned potential PET-OMat, screening and relaxations of candidate slabs, 3 runs (at most 128 atoms): from 3.8 min (1 face) to 13 min (13 faces) on 16 vCPUs (Intel Xeon), summing to 21 min.", "r²SCAN relaxation in a fixed cell (56 atoms, 8 k-points, cell with vacuum, 7 steps): 2.3 min on 4 vCPUs (Intel Xeon 6975P-C).", "r²SCAN single point, 11 runs (cell with vacuum): from 15 s (56 atoms, 6 k-points) to 80 s (168 atoms, 6 k-points) on 16 vCPUs (AMD EPYC), summing to 6.6 min.", "r²SCAN single point, 5 runs: from 16 s (28 atoms, 36 k-points) to 35 s (56 atoms, 6 k-points, cell with vacuum) on 4 vCPUs (AMD EPYC), summing to 1.9 min.", "r²SCAN relaxation in a fixed cell, 7 runs (cell with vacuum): from 25 s (56 atoms, 12 k-points, 5 steps) to 2.2 min (168 atoms, 6 k-points, 6 steps) on 16 vCPUs (AMD EPYC), summing to 9.0 min.", "r²SCAN single point with band energies, 4 runs (cell with vacuum): from 89 s (84 atoms, 8 k-points, bands at 18 k-points) to 2.7 min (168 atoms, 6 k-points, bands at 14 k-points) on 16 vCPUs (AMD EPYC), summing to 8.0 min.", "r²SCAN single point with band energies, 2 runs (28 atoms, bands at 1 k-point): 10 s (24 k-points) and 13 s (32 k-points) on 4 vCPUs (AMD EPYC).", "HSE06 single point with band energies (28 atoms, 32 k-points, bands at 3 k-points): 47 s on 16 vCPUs (AMD EPYC).", "HSE06 single point, 4 runs (cell with vacuum): from 1.7 min (56 atoms, 6 k-points) to 3.5 min (112 atoms, 4 k-points) on 16 vCPUs (AMD EPYC), summing to 10 min.", "Together these used 15 vCPU-hours.", "These runs were for 4 cuts of its faces together."]}}